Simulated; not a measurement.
{"formula": "La2MgVO6", "space_group": "P2_1/c", "property": "lattice thermal conductivity", "of": {"temperature_K": 600}, "method": {"name": "the phonons' Boltzmann equation with three-phonon, four-phonon and isotope scattering but none by spins, and wave-like tunnelling between branches, on forces from r²SCAN+U", "program": "The DFT code, phono3py 4.13 and FourPhonon 1.3, with our own scripts for the force constants", "known_error": "Our test against measurement left out runs that failed such a check."}, "notes": ["The crystal is taken as perfectly ordered, and any mixing of its elements on one kind of site, as in a solid solution, would usually lower the conductivity, and greatly if their masses differ widely.", "Wavevectors q are in the reciprocal axes of the conventional cell.", "The remaining notes are on the crystal's structure and ground state.", "r²SCAN+U can choose the wrong magnetic order, or give one to a crystal that really has none.", "A U can give moments to a compound with one d electron that really has none, as it does the metal SrVO₃, and VO₂, whose ions really pair."], "caution": "Some of these results are doubtful; see the notes after them.", "values": {"conductivity_W_per_m_K": null}, "structure": {"cell": {"a": 5.573, "b": 5.597, "c": 9.496, "beta": 125.87}, "sites": [["La", "4e", 0.2402, 0.0293, 0.7498], ["Mg", "2a", 0, 0, 0], ["V", "2d", 0.5, 0, 0.5], ["O", "4e", 0.1859, 0.214, 0.4606], ["O", "4e", 0.2448, 0.7242, 0.4586], ["O", "4e", 0.3351, 0.0117, 0.2626]], "relaxed_in": "r²SCAN+U (U = 1 eV on V)", "starting_structure": "a calculated one from the Alexandria database"}, "ground_state": {"method": "r²SCAN+U", "program": "dft", "energy_above_hull_meV_per_atom": 0, "magnetic_order": "antiferromagnetic"}, "notes_on_the_results": {"notes": ["Those differ slightly, which adds to the error of any difference between the runs, and can by itself fail a check.", "The conductivity isn't settled, since the fitted force constants miss the cubic forces by 31.3%, where the limit is 25%. That is a failure of the fit, which in a magnet or a metal can come of the electrons changing their state as the atoms move.", "The solution itself came to 2.41 W/(m K), as a mean over directions. That and the figures below may be far off, and count as no values. The force constants were fitted to the forces in 36 randomly displaced supercells, with Born charges found by perturbation theory with PBEsol+U, on the crystal as relaxed in that, with a U of 2.4 eV on V.", "By direction, the solution came to 2.59 W/(m K) along a, 2.12 along b and 2.57 along c, and its principal values are 2.12, 2.51 and 2.60. The lowest lies along b.", "The forces are those of the antiferromagnetic state that was calculated, at 0 K. Its spins or orbitals then have less symmetry than the crystal, so the fit averages the force constants over their domains, and misses the harmonic forces by 1.4%. Heat that the spins carry is left out, and so is their scattering of phonons. That scattering would lower the lattice's part, above all where the spins are disordered. In our test at 300 K, MnF₂, MnO and MnTe, and NiO and Fe₂O₃ with a U, came out at 0.7 to 1.4 times their measured conductivities, but Cr₂O₃ at 3.4 times.", "The heat capacity is 3.24 MJ/(m³ K). In displacements as large as classical thermal motion's, the cubic forces are 19% of the harmonic ones. The strongest bonds set that figure, which says little of a loosely held atom. Over all the modes, most of which carry little heat, the phonons' widths are on average 6.3% of their frequencies. Four-phonon collisions make 10% of the scattering of those that carry the heat.", "Half of the heat is carried by phonons below 58 cm⁻¹, and nine tenths below 395, in a spectrum that reaches 722. Half is carried by free paths of over 14 nm, in modes that hold 0.40% of the heat capacity. Half is carried by phonons that are faster than 3.0 km/s, and half by those that live longer than 5.0 ps. These medians follow whichever modes still carry the heat, so more scattering can raise them.", "By frequency, in steps of 50 cm⁻¹ from zero, the shares of the heat are 32, 40, 4, 3, 3, 2, 3, 4, 3 and 2%, with 5% above 500. By branch, counted from the lowest at each wavevector, the first 6 carry 19, 27, 21, 1, 3 and 2%, and the other 54 together 27%.", "These are the 8 modes with the largest shares of the heat on this mesh of 405 wavevectors, each with its number of equivalent wavevectors, its frequency, speed and lifetime, and their joint share: branch 3 at q = (1/9, 0, −1/5), ×2, 52 cm⁻¹, 6.3 km/s, 13 ps, 5.1%; branch 3 at q = (1/9, 0, 0), ×2, 55 cm⁻¹, 6.2 km/s, 11 ps, 4.5%; branch 3 at q = (1/9, 1/9, −1/5), ×4, 62 cm⁻¹, 5.5 km/s, 5.9 ps, 3.0%; branch 2 at q = (0, 1/9, 0), ×2, 25 cm⁻¹, 3.6 km/s, 25 ps, 2.7%; branch 3 at q = (1/9, 1/9, 0), ×4, 65 cm⁻¹, 5.2 km/s, 5.5 ps, 2.5%; branch 2 at q = (1/9, 0, −1/5), ×2, 29 cm⁻¹, 3.6 km/s, 18 ps, 2.3%; branch 2 at q = (1/9, 1/9, −1/5), ×4, 37 cm⁻¹, 3.4 km/s, 12 ps, 2.3%; branch 1 at q = (0, 1/9, 0), ×2, 23 cm⁻¹, 3.5 km/s, 20 ps, 2.1%. The modes nearest Γ also stand for the longer waves that the mesh misses, so their shares, and those of the lowest frequencies, depend on the mesh.", "It would be 8% higher without four-phonon scattering, the same with one isotope of each element, and the same by relaxation times, which treat every collision as resisting the flow. Tunnelling between modes gives 33% of it, or 0.81 W/(m K), which is left out of the shares of the heat above. Our own correction for the longest sound waves, which phono3py's mesh samples poorly, gives 12% of the conductivity. In grains of 100 nm, whose walls scatter every phonon, it is 2.08 W/(m K), or 86% as much. That includes 0.81 W/(m K) of tunnelling, which was calculated again with the walls' scattering added to the modes' widths. Of the heat in those grains, tunnelling aside, half is carried below 65 cm⁻¹ and nine tenths below 418, and the lowest three branches carry 60%. With tunnelling, the conductivity within such a grain is 2.16 W/(m K) along a, 1.85 along b and 2.21 along c. Tunnelling isn't calculated again for the mean values without four-phonon scattering and with one isotope of each element, but is held at 0.81 W/(m K).", "By the fitted force constants, the lowest optical mode at Γ is 77 cm⁻¹, moving the atoms mostly along b, with 85% of its kinetic energy on La and 15% on O; and the lowest mode of the waves that double the cell, at q = (0, 0, 1/2), is 60 cm⁻¹, moving the atoms mostly along b, with 79% of its kinetic energy on La and 14% on O. A mode can be low because its atoms are heavy, so these shares needn't show which atom is held most loosely.", "At 600 K its phonons are strongly damped. Heat then also shifts their frequencies, which is left out, and can change the value by a third or more.", "A separate calculation of its harmonic spectrum, by frozen waves, found no imaginary mode at its own wavevectors."]}, "run_times": {"this_property": ["Drawing of randomly displaced supercells: 3 s on 4 vCPUs (Intel Xeon).", "r²SCAN+U single point, 39 runs (spin-polarised): from 69 s (120 atoms, 4 k-points) to 23 min (200 atoms, 4 k-points) on 16 vCPUs, summing to 3.9 h.", "r²SCAN+U single point (160 atoms, 4 k-points, spin-polarised): 50 min on 32 vCPUs (Intel Xeon).", "PBEsol+U single point, 3 runs (40 atoms, spin-polarised): from 11 s (16 k-points) to 30 s (90 k-points) on 16 vCPUs, summing to 54 s.", "PBEsol+U search for the lowest filling of the orbitals (40 atoms, 8 k-points, spin-polarised, light settings): 5.2 min on 4 vCPUs (Intel Xeon).", "PBEsol+U relaxation (40 atoms, 16 k-points, spin-polarised, 7 steps): 48 s on 16 vCPUs (Intel Xeon).", "PBEsol+U single point with band energies, 2 runs (40 atoms, 90 k-points, spin-polarised): 37 s (bands at 34 k-points) and 4.6 min (bands at 93 k-points) on 16 vCPUs.", "PBEsol+U DFPT permittivity and Born charges with their ground state (40 atoms, 48 k-points, further k-points of its own for the field's response, spin-polarised): 2.4 min on 16 vCPUs (AMD EPYC).", "phono3py and FourPhonon, phonon Boltzmann transport with three-phonon scattering and randomly sampled four-phonon processes, after a fit of force constants to given forces (20 atoms, 405 three-phonon q-points): 6.1 min on 16 vCPUs (AMD EPYC).", "Together these used 94 vCPU-hours."]}}